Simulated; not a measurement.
{"formula": "Ta2Ru3Sn", "space_group": "Pmmm", "property": "plasma frequency and Fermi velocity", "method": {"name": "r²SCAN", "program": "The DFT code and BoltzTraP2 26.3.1", "known_error": "In our tests on 28 metals, its plasma frequencies missed the measured ones by 13% in the median and were mostly too high, most of all in the magnets Fe and FeSn, at 1.7 and 2.6 times the measured."}, "notes": ["BoltzTraP2 interpolated the bands from 880 irreducible k-points. The sums over the Fermi surface are at 300 K, without spin–orbit coupling. The plasma frequency is Drude's, unscreened. All electrons are taken to have one mean free path λ, which isn't calculated. Correlations that make electrons heavier are left out."], "values": {"plasma_frequency_eV": 4.73, "rms_fermi_velocity_1e5_m_per_s": 4.58, "resistivity_times_mean_free_path_1e-16_ohm_m2": 10.9, "lowest_plasma_frequency_eV": 1.88, "highest_plasma_frequency_eV": 5.9, "resistivity_times_mean_free_path_along_best_axis_1e-16_ohm_m2": 6.91, "resistivity_times_mean_free_path_along_worst_axis_1e-16_ohm_m2": 57.6}, "structure": {"cell": {"a": 3.05, "b": 3.422, "c": 9.184}, "sites": [["Ta", "2q", 0, 0, 0.1671], ["Ru", "1f", 0.5, 0.5, 0], ["Ru", "2t", 0.5, 0.5, 0.3272], ["Sn", "1c", 0, 0, 0.5]], "relaxed_in": "r²SCAN", "starting_structure": "a calculated one from the Alexandria database"}, "ground_state": {"method": "r²SCAN", "program": "dft", "energy_above_hull_meV_per_atom": 95, "magnetic_order": "none"}, "notes_on_the_results": {"notes": ["The plasma frequency is 5.90 eV along b, 5.38 along a and 1.88 along c, with a root mean square of 4.73. On their own k-mesh, these sums have 0.65 states per eV and atom at the Fermi level.", "The resistivity times λ is 6.91 × 10⁻¹⁶ Ω m² along b, 8.76 along a and 57.6 along c, with a harmonic mean of 10.9.", "The remaining notes are on the crystal's structure and ground state.", "The crystal's relaxation began in space group P4/mmm with 6 atoms in the primitive cell, and didn't keep that symmetry."]}, "run_times": {"this_property": ["r²SCAN single point with band energies, 5 runs (6 atoms, 432 k-points): from 20 s (bands at 150 k-points) to 83 s (bands at 880 k-points) on 4 vCPUs (Intel Xeon), summing to 3.0 min.", "BoltzTraP2, band interpolation and Boltzmann transport, 3 runs (6 atoms, 5 bands): from 4 s (150 irreducible k-points) to 7 s (360 irreducible k-points) on 4 vCPUs (AMD EPYC), summing to 17 s.", "Together these used 13 vCPU-minutes."]}}